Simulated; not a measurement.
{"formula": "GaAlAs2", "space_group": "P-4m2", "property": "point defect", "of": {"defect": "As on Ga's site"}, "method": {"name": "r²SCAN supercell at one k-point, searched from several starting structures in PBEsol, corrected for its size, and set against HSE06's band edges, with the energies of the states that are stable or nearly so from a larger supercell of 96 atoms", "program": "VASP 6.6.1, with our DFT code for the band edges and the permittivity, and pydefect 0.10.1 for the correction", "known_error": "This sort of defect wasn't checked systematically, but donors' levels deeper than 0.1 eV were 0.4 eV from measured ones on average, and anion vacancies' 0.6 eV; formation energies were 0.5 eV off for Schottky and Frenkel pairs, nearly all in halides, and a like calculation of neutral oxygen vacancies was 0.8 eV off; those tests had no larger supercell."}, "notes": ["Charges from +2 to −2 were calculated, in a supercell of 48 atoms whose images lie 10.6 Å apart. There, at one mean-value k-point, away from Γ, VASP relaxed 15 defect structures with PBEsol, and then, with r²SCAN, the best at each charge that the defect held. A relaxation stops, often at its first step in the second functional, once it is predicted to gain under 4 meV more in the first or 8 meV in the second, and that gain is counted. One that runs out of steps may have up to 50 meV left. The size correction (after Kumagai and Oba) uses a static permittivity of 11.7 to 11.8 by axis.", "Only the nearest neighbours are listed, so longer bonds may be left out.", "The remaining notes are on the crystal's structure and ground state.", "The gap in r²SCAN is typically 20 to 30% too narrow, by our tests."], "caution": "Some of these results are doubtful; see the notes after them.", "structure": {"cell": {"a": 4.013, "c": 5.668}, "sites": [["Ga", "1a", 0, 0, 0], ["Al", "1c", 0.5, 0.5, 0.5], ["As", "2g", 0, 0.5, 0.2507]], "relaxed_in": "r²SCAN", "starting_structure": "an ordered model of a disordered alloy, made by putting other elements into a structure from the Materials Project or the Crystallography Open Database and relaxing it with the learned potential PET-OMat"}, "values": {"host_band_gap_eV": 1.84, "stable_charges": [2, 1, 0], "transition_levels": [{"charges": "+2/+1", "above_valence_band_eV": 0.38, "below_conduction_band_eV": 1.46}, {"charges": "+1/0", "above_valence_band_eV": 0.82, "below_conduction_band_eV": 1.03}], "formation_energy_with_fermi_level_at_valence_band_top_eV": {"+2": 0.15, "+1": 0.53, "0": 1.35, "-1": 3.28, "-2": 5.23}, "formation_energy_with_fermi_level_in_mid_gap_eV": 1.35, "growth_for_these_energies": {"favours_the_defect": "most", "chemical_potentials_from_elements_at_0_K_eV": {"As": 0.0, "Ga": -0.91}, "in_equilibrium_with": ["elemental As", "solid AlAs from the Materials Project"]}, "opposite_growth": {"chemical_potentials_from_elements_at_0_K_eV": {"As": -0.91, "Ga": 0.0}, "in_equilibrium_with": ["elemental Ga", "solid AlAs from the Materials Project"], "adds_to_formation_energy_eV": 1.81}, "unpaired_electrons": {"+2": 0, "+1": 1, "0": 0}, "capture_of_a_carrier": {"charge_before": 1, "captures": "electron", "zero_phonon_line_eV": 1.03, "relaxation_energy_eV": 0.17, "mean_phonon_energy_meV": 30, "huang_rhys_factor": 5.7, "classical_barrier_to_nonradiative_capture_eV": 1.07, "emission_peak_if_radiative_eV": 0.86, "emission_width_at_300_K_eV": 0.23}}, "ground_state": {"method": "r²SCAN", "program": "our DFT code", "energy_above_hull_meV_per_atom": 4, "magnetic_order": "none"}, "notes_on_the_results": {"notes": ["Aligned by the mean electrostatic potential, HSE06's valence-band top lies 0.20 eV below r²SCAN's, and its conduction-band bottom 0.19 eV above r²SCAN's, whose gap is 1.45 eV with the supercell's settings. Unless it is said below, a deep level stays put while those edges move, so its depth changes by that edge's shift.", "With r²SCAN, VASP also relaxed the states that are stable or nearly so in a larger supercell, of 96 atoms whose images lie 13.9 Å apart, and corrected them likewise. That changed their energies by −0.02 eV at +2, −0.05 eV at +1, −0.11 eV at 0, −0.11 eV at −1 and −0.20 eV at −2. The results include those changes, while the structures, the relaxation that follows a capture and any other state's energy are the first cell's. Counting from the valence-band top, the first cell alone gave (+2/+1) at 0.42 eV; (+1/0) at 0.88 eV. A still larger cell might move the formation energy by up to as much again, either way.", "No negative state was found to be stable in the gap (though the crossing (0/−1) lies only 0.09 eV inside the conduction band).", "At a charge of +2, it has 4 As at 2.48 Å, where Ga had 4 As at 2.46 Å. At a charge of +1, with one unpaired electron and 77% of the atoms' spin on five As, it has 4 As at 2.54 Å, where Ga had 4 As at 2.46 Å. At a charge of 0, it has 4 As at 2.57 to 2.60 Å, where Ga had 4 As at 2.46 Å.", "At a charge of −2 it or the atoms near it can rearrange, but the best such structure that was found misses being stable by 0.19 eV where it comes nearest: it has 3 As at 2.56 to 2.59 Å, where Ga had 4 As at 2.46 Å, and lies 0.9 Å off the site.", "These energies put the crystal 4 meV per atom above its competing phases of other formulas, which is within the functional's error, so it is taken as level with them, which narrows the chemical potentials' range or fixes them.", "At a charge of +1 the defect can capture an electron from the conduction-band bottom, which frees 1.03 eV. The atoms then move, by 1.6 amu^½ Å in mass-weighted distance, and give 0.17 eV to phonons, so the emission peaks at 0.86 eV. Of that relaxation, 0.03 eV is the correction for the cell's size, mostly for the ions' polarisation beyond it. The motion and its forces are only those within the cell. By the forces that set off that motion, the phonons' mean energy is 30 meV, and so the Huang–Rhys factor is 5.7. That makes the band 0.17 eV wide at half its height in the cold, and 0.23 eV at 300 K. The two states' parabolas cross 1.1 eV up, which is the classical barrier to capture without light. Any error in HSE06's gap passes into these energies. Stiff modes rule the phonons' mean energy, so the Huang–Rhys factor is a lower bound. In our tests in GaN, this method's emission peaks were 0.15 to 0.9 eV too low.", "Another form of this crystal is 1 meV per atom lower, so this one may be unstable to a distortion that this supercell can't hold."]}, "run_times": {"this_property": ["Our DFT code, r²SCAN single point (4 atoms, 96 k-points): 5 s on 4 vCPUs (AMD EPYC).", "Our DFT code, HSE06 single point with band energies (4 atoms, 245 k-points, bands at 2 k-points): 21 s on 16 vCPUs (AMD EPYC).", "Our DFT code, r²SCAN single point with band energies (4 atoms, 245 k-points, bands at 4 k-points): 5 s on 4 vCPUs (AMD EPYC).", "Our DFT code, r²SCAN DFPT Γ-point phonons, permittivity and Born charges with their ground state (4 atoms, 150 k-points, 968-point k-mesh for the density and further k-points of its own for the field's response): 52 s on 4 vCPUs (AMD EPYC).", "pydefect, finite-size charge corrections, 19 runs: 2 to 3 s each on 4 vCPUs (AMD EPYC), summing to 41 s.", "Its runs, timed or not, include those on the perfect crystal, and any on an element, but not those behind its hull of competing phases."]}}